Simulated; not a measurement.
{"formula": "Zn3BeTe4", "space_group": "I-42m", "property": "second-order optical susceptibility", "method": {"name": "r²SCAN perturbation theory to third order, for the electrons at low frequency with the ions held, on the structure from r²SCAN+rVV10", "program": "The DFT code, with our own scripts for the figures over directions", "known_error": "In our tests on 17 crystals with gaps over 1.5 eV in r²SCAN, a main entry was typically 15% from the one measured with infrared light and at worst 3 times it, in NaNO₂, and small entries were far rougher."}, "notes": ["The response has local fields but no excitons, and keeps r²SCAN's own gap, which is about 2.3 eV on its k-mesh, though a mesh can miss the band edges.", "d is half of χ⁽²⁾, in Voigt's notation with x, y and z along a, b and c. Symmetry, and Kleinman's at low frequency, gives the entries that aren't listed, and all change sign in the inverted crystal.", "A powder's d is Kurtz and Perry's root mean square over orientations, which ignores phase matching. The largest d is a size, without its sign.", "A direction in square brackets is a lattice vector's.", "The values leave out spin–orbit coupling.", "The remaining notes are on the crystal's structure and ground state.", "The gap in r²SCAN+rVV10 is typically 20 to 30% too narrow, by our tests.", "With spin–orbit coupling a gap in r²SCAN+rVV10 is usually too narrow, so it needn't be nearer the real one than the gap without."], "structure": {"cell": {"a": 5.972, "c": 11.918}, "sites": [["Zn", "2a", 0, 0, 0], ["Zn", "4d", 0, 0.5, 0.25], ["Be", "2b", 0, 0, 0.5], ["Te", "8i", 0.2368, 0.2368, 0.3802]], "relaxed_in": "r²SCAN+rVV10", "starting_structure": "a calculated one from the Alexandria database"}, "values": {"powder_d_pm_per_V": 30.6, "largest_d_with_pump_and_harmonic_polarised_alike_pm_per_V": 41.8, "light_polarised_for_that_d": "along [221]", "d_pm_per_V": {"d14": -36.2}, "refractive_indices_for_light_polarised": {"across c": 2.764, "along c": 2.749}, "miller_ratio_pm_per_V": 0.106}, "ground_state": {"method": "r²SCAN+rVV10", "program": "dft", "energy_above_hull_meV_per_atom": 6, "magnetic_order": "none"}, "notes_on_the_results": {"notes": ["Miller's ratio is the powder's d over the cube of the mean linear susceptibility. The run bounds its own numerical error at 0.01 pm/V in an entry of d."]}, "run_times": {"this_property": ["r²SCAN DFPT Raman tensors and χ⁽²⁾ with their ground state (8 atoms, 4×4×4 k-mesh, 6×6×6 k-mesh for the density and further k-points of its own for the field's response): 6.2 min on 16 vCPUs (Intel Xeon)."]}}